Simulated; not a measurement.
{"material": "amorphous SiO₂/largely crystalline HfO₂ with an oxide layer of 75% Sc and 25% P", "family": "dipole layers between amorphous silica and largely crystalline hafnia", "design": {"dopant": "P", "codopant": "Sc", "share": 75}, "added_cations_1e14_per_cm2": {"P": 1.81, "Sc": 5.44}, "method": "Learned potentials made this structure. NEP89 quenched the two films, and PET-MAD relaxed them, and then, with every mass set to 25 u, melted the middle of the stack at 5000 K, held it at 3200 K for 4.5 ps, cooled it to 1400 K in 9 ps and then to 100 K, and relaxed it. r²SCAN at 500 eV (PAW, Γ point, dipole correction) then relaxed it for up to 12 steps, towards 0.12 eV/Å. Atoms tagged 0 stayed where the potentials put them, and those tagged 2 moved as one body. The undoped stacks' and crystalline oxides' values were calculated beforehand in the DFT code, with the same PAW files. A threshold shift is the vacuum step of a blank, which is the same stack with a layer of HfO₂, less this stack's. In trials with P alone, no chain of bonds joined the silica to the hafnia in 3 of 16 cells. The shift of such a cell is that of two separate faces with the oxide between them, and not of a bonded gate stack.", "check_against_measurements": "This method missed its check: for six elements, differences between mean shifts were 0.32 V off, where 0.25 was allowed and predicting no change gives 0.44. That supports a large change's direction, and not its size. The other quantities are unchecked. No measured shift was compared for P. Measured with Sc alone, in other stacks: −0.05 V for a whole film of its oxide, with fixed charge taken out (Adachi et al., ECS Transactions 11(4), 157, 2007).", "limits": "There is no silicon channel, gate metal or fixed charge, and the layer was put at the interface by hand. The potentials have no explicit long-range electrostatics. PET-MAD's energies favour large dipoles more than r²SCAN's do, so it probably exaggerates differences between layers. The slab's free faces can set its gap. The melt's height is fixed by an assumed volume for each oxide, which the added thickness mostly repeats.", "note": "This is one small glass. Its step scatters from glass to glass by 0.6 to 1.2 V, depending on the layer, so only the mean of many is a prediction. A state's shares are as the DFT code divides it among the atoms, and another division would give other shares.", "zero_of_the_shifts": "The blank only adds HfO₂ to HfO₂, which should shift nothing, yet its vacuum step lies 0.26 ± 0.05 V from that of the stack with no layer, for an unknown cause. So the zero of these shifts is unsure by about that much, and those from the blank were mostly more negative than the measured ones. This layer's mean shift is negative from the blank and positive from the stack with no layer, so the calculation doesn't show which way it moves a threshold.", "threshold_shift_of_all_cells_V": {"mean": -0.219, "standard_error": 0.077, "cells": 128, "mean_from_the_stack_with_no_layer": 0.046}, "r2SCAN": {"vacuum_step_hafnia_less_silica_eV": -1.231, "slab_gap_eV": 4.253, "highest_filled_state_shares": {"Si": 0.02, "O": 0.95, "Hf": 0.0, "P": 0.0, "Sc": 0.03}, "lowest_empty_state_shares": {"Si": 0.0, "O": 0.33, "Hf": 0.44, "P": 0.0, "Sc": 0.23}, "threshold_shift_V": -0.463, "largest_force_left_eV_per_angstrom": 0.09, "dopants": {"P": {"effective_coordination_number": 3.99, "oxygen_bond_angstrom": 1.535, "share_of_its_oxygens_on_Si": 0.5, "share_of_its_oxygens_on_Hf": 0.25}, "Sc": {"effective_coordination_number": 4.6, "oxygen_bond_angstrom": 2.043, "share_of_its_oxygens_on_Si": 0.36, "share_of_its_oxygens_on_Hf": 0.56}}, "Si_O_Si_bridges": 41, "oxygens_on_one_Si": 14, "O_O_bonds": 0}, "structure_from_the_learned_potentials": {"cell_angstrom": [10.5, 10.5, 29.0], "elements": "Si O O O O O Si O O O O O Si Si O Si O O O Si O O O Si O Si Si Si O O Si Si O Si Si Si O O O Si Si O Si O O Si O O O O O Si O Si O O O O Si O Si O Si O O O O O O O O O O O O O O O Hf Hf O O O O O Hf Hf Hf Hf O O O O O O O Hf O Hf Hf O Hf O Hf Hf O O O O O Hf O O O O O O Hf O O O Hf O O Hf Hf O Hf O O Hf O Hf Hf O Hf O O O O O O Hf Hf P O P O O O Sc O Sc Sc Sc O Sc O Sc O O O O O O O", "tags": "1101111100111111100001001000011101100010000010000010101010100010111001111112221212212121112122112122222122211121121221121211111222122122111222111111111111111111111111", "positions_angstrom": [[2.595, 8.727, 15.14], [9.911, 6.309, 14.355], [5.498, 1.942, 7.731], [5.914, 7.907, 11.854], [6.14, 3.296, 13.328], [3.818, 7.228, 10.182], [2.514, 6.628, 9.408], [1.174, 4.08, 18.716], [8.62, 5.064, 6.632], [3.021, 6.167, 7.938], [7.426, 0.673, 13.74], [6.304, 4.964, 11.361], [5.018, 8.261, 10.528], [5.337, 4.552, 12.703], [5.153, 5.622, 13.905], [9.999, 3.001, 11.416], [8.28, 6.61, 11.673], [2.45, 4.68, 5.729], [6.457, 4.384, 7.96], [3.416, 8.642, 6.193], [3.221, 0.674, 7.371], [8.03, 5.785, 9.276], [1.993, 8.897, 6.989], [6.089, 3.212, 6.909], [8.749, 8.122, 16.037], [8.752, 9.887, 7.254], [2.376, 6.126, 6.423], [6.188, 8.374, 7.744], [5.011, 3.895, 5.906], [3.933, 1.594, 9.864], [2.145, 4.684, 11.779], [4.732, 0.679, 10.983], [9.232, 0.253, 5.954], [7.824, 5.312, 10.816], [8.522, 6.752, 15.21], [0.744, 7.982, 7.515], [3.233, 3.182, 7.724], [9.786, 8.64, 7.426], [1.211, 7.583, 9.06], [7.53, 5.58, 7.748], [8.826, 3.444, 6.533], [0.48, 1.343, 7.572], [0.002, 1.269, 6.012], [3.533, 9.895, 5.162], [2.032, 5.388, 10.327], [3.462, 3.5, 6.125], [7.404, 2.807, 6.062], [4.726, 8.61, 7.126], [8.807, 0.345, 8.573], [3.287, 2.171, 5.218], [6.32, 0.861, 10.884], [3.953, 1.818, 8.273], [3.088, 2.315, 14.261], [2.821, 0.724, 5.765], [4.221, 0.897, 12.491], [9.991, 2.781, 5.605], [3.701, 4.354, 12.151], [9.069, 2.975, 8.075], [7.436, 7.741, 12.417], [6.768, 6.92, 7.326], [9.789, 1.638, 8.632], [0.836, 6.633, 6.585], [3.668, 0.864, 13.991], [7.237, 9.408, 7.08], [4.264, 9.662, 10.658], [10.154, 1.906, 10.179], [1.024, 3.479, 11.79], [3.229, 7.18, 5.512], [1.272, 0.677, 5.251], [8.995, 4.208, 11.031], [9.166, 2.166, 12.522], [6.128, 8.403, 9.348], [1.222, 6.84, 18.698], [9.156, 5.436, 20.155], [8.736, 1.954, 20.141], [9.99, 5.44, 23.788], [1.933, 5.446, 23.828], [7.502, 3.698, 22.02], [2.117, 2.047, 18.606], [0.785, 0.19, 23.408], [10.089, 10.376, 14.856], [10.028, 3.69, 21.831], [1.935, 8.939, 23.828], [3.659, 5.428, 20.074], [4.735, 5.452, 23.77], [9.885, 0.267, 19.62], [3.366, 8.945, 22.293], [10.045, 3.574, 19.746], [2.686, 5.433, 18.305], [0.297, 0.907, 17.87], [4.737, 1.951, 23.771], [0.714, 9.157, 19.616], [10.027, 7.192, 21.832], [4.776, 7.197, 21.811], [0.769, 1.878, 20.086], [6.072, 1.867, 19.777], [8.618, 5.448, 22.316], [3.671, 8.908, 20.186], [8.618, 1.948, 22.315], [0.786, 7.192, 23.41], [7.504, 7.2, 22.02], [6.026, 0.2, 23.403], [4.735, 8.949, 23.767], [2.317, 8.775, 18.494], [0.787, 3.691, 23.41], [2.247, 0.192, 22.01], [4.775, 3.695, 21.815], [3.038, 0.205, 18.488], [3.729, 5.348, 16.494], [6.251, 5.542, 19.798], [6.028, 3.699, 23.403], [8.794, 3.681, 18.184], [8.326, 0.129, 18.187], [7.175, 5.45, 23.832], [3.592, 1.98, 20.199], [2.25, 3.695, 22.013], [9.991, 8.948, 23.787], [7.585, 8.752, 17.922], [6.271, 3.779, 18.012], [1.937, 1.941, 23.828], [3.703, 7.293, 18.21], [6.028, 7.199, 23.4], [6.103, 9.043, 19.344], [1.437, 5.123, 15.192], [5.122, 7.253, 19.618], [7.566, 5.352, 18.168], [3.601, 3.503, 18.212], [3.367, 1.944, 22.296], [7.178, 1.951, 23.838], [7.5, 0.201, 22.021], [5.045, 3.651, 19.648], [7.175, 8.951, 23.834], [3.366, 5.447, 22.295], [4.764, 0.248, 19.643], [2.247, 7.195, 22.008], [8.618, 8.95, 22.314], [8.788, 8.95, 20.153], [6.772, 9.726, 16.069], [7.813, 5.572, 16.016], [4.774, 0.198, 21.814], [9.995, 1.942, 23.784], [10.026, 0.188, 21.829], [10.078, 7.342, 19.761], [0.19, 1.376, 15.938], [0.971, 6.195, 14.245], [4.862, 0.56, 15.122], [5.953, 0.544, 16.197], [6.853, 1.781, 16.099], [2.637, 10.116, 14.255], [8.272, 9.135, 12.402], [7.447, 2.086, 18.29], [6.25, 7.055, 17.614], [5.111, 6.523, 15.689], [7.758, 2.541, 14.29], [8.387, 9.589, 14.562], [1.524, 7.618, 14.434], [2.926, 3.718, 15.588], [4.043, 8.067, 15.217], [7.951, 0.588, 11.872], [1.875, 2.387, 16.54], [1.406, 5.798, 12.808], [1.928, 9.02, 16.567], [7.482, 7.38, 14.04], [8.736, 7.135, 18.321], [5.425, 0.569, 17.617], [9.387, 2.661, 15.451]]}, "structure_after_r2SCAN": {"cell_angstrom": [10.5, 10.5, 29.0], "elements": "Si O O O O O Si O O O O O Si Si O Si O O O Si O O O Si O Si Si Si O O Si Si O Si Si Si O O O Si Si O Si O O Si O O O O O Si O Si O O O O Si O Si O Si O O O O O O O O O O O O O O O Hf Hf O O O O O Hf Hf Hf Hf O O O O O O O Hf O Hf Hf O Hf O Hf Hf O O O O O Hf O O O O O O Hf O O O Hf O O Hf Hf O Hf O O Hf O Hf Hf O Hf O O O O O O Hf Hf P O P O O O Sc O Sc Sc Sc O Sc O Sc O O O O O O O", "tags": "1101111100111111100001001000011101100010000010000010101010100010111001111112221212212121112122112122222122211121121221121211111222122122111222111111111111111111111111", "positions_angstrom": [[2.514, 9.013, 14.915], [9.933, 6.483, 14.333], [5.498, 1.942, 7.731], [5.908, 7.956, 11.809], [6.175, 3.49, 13.276], [3.804, 7.309, 10.149], [2.51, 6.667, 9.403], [1.039, 4.341, 18.464], [8.62, 5.064, 6.632], [3.021, 6.167, 7.938], [7.351, 0.825, 13.538], [6.378, 5.059, 11.266], [5.005, 8.329, 10.507], [5.38, 4.719, 12.611], [5.202, 5.874, 13.721], [10.059, 3.083, 11.382], [8.333, 6.728, 11.59], [2.45, 4.68, 5.729], [6.457, 4.384, 7.96], [3.416, 8.642, 6.193], [3.221, 0.674, 7.371], [8.106, 5.822, 9.225], [1.993, 8.897, 6.989], [6.089, 3.212, 6.909], [8.701, 8.371, 15.915], [8.752, 9.887, 7.254], [2.376, 6.126, 6.423], [6.188, 8.374, 7.744], [5.011, 3.895, 5.906], [3.891, 1.642, 9.852], [2.188, 4.738, 11.796], [4.762, 0.766, 10.93], [9.232, 0.253, 5.954], [7.904, 5.398, 10.771], [8.523, 6.978, 15.124], [0.744, 7.982, 7.515], [3.233, 3.182, 7.724], [9.786, 8.64, 7.426], [1.202, 7.604, 9.055], [7.53, 5.58, 7.748], [8.826, 3.444, 6.533], [0.48, 1.343, 7.572], [0.002, 1.269, 6.012], [3.533, 9.895, 5.162], [2.002, 5.486, 10.375], [3.462, 3.5, 6.125], [7.404, 2.807, 6.062], [4.726, 8.61, 7.126], [8.807, 0.345, 8.573], [3.287, 2.171, 5.218], [6.334, 0.967, 10.734], [3.953, 1.818, 8.273], [3.155, 2.644, 14.1], [2.821, 0.724, 5.765], [4.278, 1.086, 12.414], [9.991, 2.781, 5.605], [3.77, 4.478, 12.053], [9.069, 2.975, 8.075], [7.458, 7.869, 12.279], [6.768, 6.92, 7.326], [9.789, 1.638, 8.632], [0.836, 6.633, 6.585], [3.626, 1.147, 13.858], [7.237, 9.408, 7.08], [4.282, 9.74, 10.671], [10.145, 1.938, 10.174], [1.097, 3.502, 11.749], [3.229, 7.18, 5.512], [1.272, 0.677, 5.251], [9.11, 4.333, 10.999], [9.187, 2.291, 12.476], [6.125, 8.45, 9.338], [1.028, 7.132, 18.372], [8.961, 5.692, 19.888], [8.567, 2.218, 19.875], [9.798, 5.719, 23.509], [1.74, 5.724, 23.549], [7.309, 3.976, 21.741], [1.955, 2.289, 18.329], [0.592, 0.469, 23.129], [10.024, 10.454, 14.53], [9.835, 3.968, 21.552], [1.742, 9.218, 23.549], [3.436, 5.69, 19.736], [4.542, 5.73, 23.49], [9.739, 0.526, 19.358], [3.173, 9.223, 22.014], [9.894, 3.844, 19.474], [2.485, 5.751, 17.945], [0.261, 0.98, 17.624], [4.544, 2.23, 23.492], [0.557, 9.4, 19.436], [9.834, 7.47, 21.553], [4.583, 7.475, 21.532], [0.582, 2.139, 19.792], [5.884, 2.169, 19.578], [8.426, 5.726, 22.037], [3.477, 9.18, 19.92], [8.425, 2.226, 22.036], [0.593, 7.471, 23.131], [7.311, 7.478, 21.741], [5.834, 0.478, 23.124], [4.542, 9.228, 23.488], [2.129, 9.091, 18.243], [0.594, 3.97, 23.131], [2.054, 0.47, 21.731], [4.582, 3.974, 21.536], [2.957, 0.476, 18.206], [3.815, 5.64, 16.3], [6.034, 5.802, 19.566], [5.835, 3.977, 23.124], [8.632, 3.933, 17.939], [8.208, 0.407, 17.937], [6.982, 5.728, 23.553], [3.397, 2.295, 19.904], [2.057, 3.974, 21.734], [9.798, 9.226, 23.508], [7.454, 9.018, 17.777], [6.108, 4.03, 17.778], [1.744, 2.22, 23.548], [3.493, 7.612, 17.926], [5.835, 7.478, 23.121], [5.922, 9.318, 19.148], [1.455, 5.485, 15.424], [4.912, 7.525, 19.332], [7.418, 5.599, 17.998], [3.423, 3.746, 17.801], [3.174, 2.223, 22.017], [6.985, 2.23, 23.559], [7.307, 0.48, 21.742], [4.837, 3.934, 19.353], [6.982, 9.229, 23.554], [3.173, 5.725, 22.016], [4.627, 0.522, 19.398], [2.054, 7.473, 21.729], [8.425, 9.229, 22.035], [8.601, 9.21, 19.855], [6.658, 9.925, 15.885], [7.743, 5.821, 15.887], [4.582, 0.476, 21.535], [9.802, 2.22, 23.505], [9.833, 0.466, 21.55], [9.932, 7.604, 19.501], [0.206, 1.38, 15.677], [0.996, 6.37, 14.286], [4.751, 0.786, 15.019], [5.898, 0.766, 16.018], [6.811, 1.983, 15.887], [2.517, 10.446, 14.07], [8.235, 9.284, 12.196], [7.284, 2.337, 18.089], [6.096, 7.347, 17.428], [5.091, 6.845, 15.466], [7.794, 2.668, 14.142], [8.291, 9.74, 14.361], [1.521, 7.818, 14.224], [3.034, 3.883, 15.602], [3.977, 8.396, 14.996], [7.982, 0.733, 11.709], [1.792, 2.516, 16.264], [1.456, 5.732, 12.948], [1.772, 9.338, 16.299], [7.528, 7.583, 13.909], [8.566, 7.374, 18.117], [5.403, 0.866, 17.448], [9.402, 2.693, 15.33]]}, "run_times": ["melt and quench of 2 cells with the learned potential PET-MAD, 64 runs (166 atoms): 2,189 to 5,757 s each on 4 vCPUs (AMD EPYC, Intel Xeon).", "r²SCAN relaxation, 128 runs (166 atoms): 149 to 872 s each on 16 vCPUs (AMD EPYC, Intel Xeon).", "HSE06 single point, 4 runs (166 atoms): 520 to 951 s each on 16 vCPUs (AMD EPYC, Intel Xeon)."]}